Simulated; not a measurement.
{"formula": "ZnMoO4", "space_group": "P-1", "property": "relaxed structure and ground state", "method": {"name": "PBE+D3", "program": "dft", "in_general": "The crystal is relaxed with density functional theory in a plane-wave PAW code, using PBE+D3, with spin. That is PBE, a GGA functional, with the D3(BJ) correction for dispersion forces. DFT starts from a learned potential's guess (PET-MAD or PET-OMat) where that lies near the starting structure, and from the starting structure too where the guess goes far. A few collinear magnetic orders are tried wherever a moment survives, and the relaxation keeps the starting symmetry unless such an order lowers it. All this is at 0 K, for perfectly ordered crystals, without zero-point energy, spin–orbit coupling or a Hubbard U."}, "caution": "Some of these results are doubtful; see the notes after them.", "structure": {"cell": {"a": 6.986, "b": 8.396, "c": 9.692, "alpha": 96.81, "beta": 106.78, "gamma": 101.65}, "sites": [["Zn", "2i", 0.0306, 0.1119, 0.2865], ["Zn", "2i", 0.2546, 0.6953, 0.9106], ["Zn", "2i", 0.4664, 0.3066, 0.5127], ["Mo", "2i", 0.0232, 0.2968, 0.627], ["Mo", "2i", 0.2979, 0.3974, 0.1585], ["Mo", "2i", 0.4945, 0.009, 0.2436], ["O", "2i", 0.0248, 0.1259, 0.719], ["O", "2i", 0.0489, 0.2652, 0.1415], ["O", "2i", 0.1407, 0.2714, 0.4836], ["O", "2i", 0.1537, 0.4819, 0.7537], ["O", "2i", 0.2338, 0.7007, 0.4584], ["O", "2i", 0.2483, 0.5638, 0.0747], ["O", "2i", 0.2658, 0.8661, 0.7619], ["O", "2i", 0.3384, 0.9067, 0.0687], ["O", "2i", 0.3512, 0.134, 0.3201], ["O", "2i", 0.4375, 0.2927, 0.0707], ["O", "2i", 0.4466, 0.4751, 0.3491], ["O", "2i", 0.4481, 0.1382, 0.6487]], "relaxed_in": "PBE+D3", "starting_structure": "a measured one from the Crystallography Open Database", "before_relaxation": {"space_group": "P-1", "cell": {"a": 6.965, "b": 8.373, "c": 9.625, "alpha": 96.3, "beta": 106.72, "gamma": 103.28}, "sites": [["Zn", "2i", 0.0323, 0.113, 0.2862], ["Zn", "2i", 0.2508, 0.6946, 0.9094], ["Zn", "2i", 0.4647, 0.3057, 0.5114], ["Mo", "2i", 0.0208, 0.2957, 0.6251], ["Mo", "2i", 0.3001, 0.3964, 0.1591], ["Mo", "2i", 0.4952, 0.0115, 0.2441], ["O", "2i", 0.0212, 0.1272, 0.7172], ["O", "2i", 0.0493, 0.2668, 0.1416], ["O", "2i", 0.1441, 0.2685, 0.4857], ["O", "2i", 0.1484, 0.4838, 0.7513], ["O", "2i", 0.2336, 0.6991, 0.4607], ["O", "2i", 0.2532, 0.5624, 0.0738], ["O", "2i", 0.2637, 0.867, 0.7635], ["O", "2i", 0.3414, 0.906, 0.0712], ["O", "2i", 0.3506, 0.1395, 0.317], ["O", "2i", 0.4404, 0.29, 0.0732], ["O", "2i", 0.442, 0.479, 0.3491], ["O", "2i", 0.4504, 0.13, 0.6447]]}}, "values": {"volume_Å3_per_atom": 14.54, "density_g_per_cm3": 4.29, "formation_energy_eV_per_atom": -1.813, "band_gap_eV": 3.52, "least_direct_gap_eV": 3.58, "magnetic_order": "none"}, "measured": ["Measured at an unlisted temperature: a = 6.965 Å, b = 8.373 Å, c = 9.625 Å, α = 96.30°, β = 106.72° and γ = 103.28° (Abrahams, Journal of Chemical Physics 46, 2052, 1967; COD 1528282). The relaxed volume is 1.9% larger. In the measured cell, the relaxed fractional coordinates put every atom within 0.09 Å of its measured place."], "notes_on_the_results": {"notes": ["Relaxed ZnMoO₄: space group P-1, 36 atoms in the primitive cell, 14.54 Å³ per atom, 4.29 g/cm³", "Neighbours: Zn1 has 5 O at 1.95 to 2.13 Å [distorted ZnO₅ trigonal bipyramid]. Zn2 and Zn3 have 6 O at 2.01 to 2.24 Å [ZnO₆ octahedron, uneven bonds, angles 79 to 103°]. Mo1, Mo2 and Mo3 have 4 O at 1.73 to 1.82 Å [MoO₄ tetrahedron]. O1, O4, O5, O6, O8, O10 and O12 have 1 Mo at 1.73 to 1.78 Å and 1 Zn at 1.95 to 2.09 Å (Mo–O–Zn 138 to 169°). O2, O3, O7, O9 and O11 have 1 Mo at 1.80 to 1.82 Å and 2 Zn at 2.01 to 2.24 Å. The shortest Zn–Zn distance is 3.17 Å, Zn–Mo 3.32 Å and Mo–Mo 3.87 Å.", "Formation energy: −1.813 eV per atom, from hcp Zn (space group P6_3/mmc), bcc Mo (space group Im-3m) and O₂ molecules.", "D3's coefficients for Mo aren't steady in this crystal. As its lengths go from 85% to 102%, their change moves D3's energy by 43 meV per atom, by the program s-dftd3. In our tests of HSE06+D3, crystals in which it moved by over 8 meV per atom typically came out 2% larger in volume than in r²SCAN+rVV10, and others 3% smaller. So this cell and its energy may be false.", "Magnetism: no moments survive from a start with parallel spins.", "Band gap (PBE+D3): 3.52 eV, indirect, from a point near k = (−0.31, 0.43, 0.26) to the zone-boundary point k = (0, 0, 0.5). The least direct gap is 3.58 eV, at a point near k = (−0.12, 0.44, 0.08). Here k is in the reciprocal axes of the conventional cell."], "on_the_method": {"caveats": ["D3's coefficients for Mo aren't steady in this crystal. As its lengths go from 85% to 102%, their change moves D3's energy by 43 meV per atom, by the program s-dftd3. In our tests of HSE06+D3, crystals in which it moved by over 8 meV per atom typically came out 2% larger in volume than in r²SCAN+rVV10, and others 3% smaller. So this cell and its energy may be false.", "D3's coefficients change steeply with this crystal's size, which may have given it a false cell, energy, modulus or magnetic order."]}}, "run_times": {"this_calculation": ["The learned potential PET-MAD, first guess at the structure, which DFT may not use (36 atoms): 12 s on 4 vCPUs (AMD EPYC).", "PBE+D3 single point, 2 runs (36 atoms): 12 s (90 k-points) and 27 s (24 k-points, spin-polarised) on 16 vCPUs.", "PBE+D3 relaxation (36 atoms, 24 k-points, 6 steps): 10 s on 16 vCPUs (AMD EPYC).", "PBE+D3 single point with band energies, 3 runs (36 atoms, 24 k-points): from 15 s (bands at 15 k-points) to 48 s (bands at 94 k-points) on 16 vCPUs, summing to 81 s.", "s-dftd3, D3 dispersion energies at several volumes (36 atoms): 1 s on 4 vCPUs (Intel Xeon).", "Together these used 36 vCPU-minutes."]}}